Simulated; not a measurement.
{"property": "migration barrier of a dopant or an impurity", "host": "LiTaO3", "host_structure": "rhombohedral", "guest": "Ru", "defect": "interstitial Ru", "charge": 2, "unpaired_electrons": 0, "choice_of_charge": "A rough first look in r²SCAN tried the charges +4, +3, +2 and +1. This one was taken as the lowest of those over part of the gap. It needn't be the stable one at a given Fermi level.", "definition": "The highest point of the lowest path that was found on which the guest can travel without end in at least one direction, counted from the defect's lowest form (a form is a relaxed local minimum), at a fixed charge and spin. As for diffusion in equilibrium, the path needn't pass through that form, though a guest that starts there has to get out of it first. The guest may take a host atom's site while that atom stays beside it (within 3.3 Å for the lowest form, unless the path has a lower one, and about 4.7 Å on the way, or 0.3 Å more in the larger cell). It leaves out the energy to form the defect, and any trapping at others.", "method": "Plane-wave PAW DFT in our DFT code, on the host's r²SCAN lattice, with the supercell fixed and all atoms free. Forms were relaxed from many starts and joined by climbing-image elastic bands, in r²SCAN at 420 eV, in 80 sites with one mean-value k-point. The search then went on from its low forms and hops in 250 sites with the Γ point. In all it took 194 relaxations and 147 bands in r²SCAN. r²SCAN's barrier is from single points on the deciding structures, at 520 eV with one mean-value k-point. HSE06's adds to each of those the change from r²SCAN to HSE06 in the 80-site cell, where both relaxed the forms and the bands. HSE06 had no search of its own. The barrier has no spin polarisation. Single points at 420 eV, with the searches' k-points, then tested the lowest form and the highest saddle against r²SCAN's triplet and, if that lay under 2.5 eV above, against a start with opposite spins. Warnings about magnetism can come from those. A charged cell has a uniform background, and no correction, which would nearly cancel in a barrier. There is no zero-point, thermal, spin–orbit or added dispersion term.", "known_errors": "Against measured barriers of interstitials, r²SCAN missed 13 in covalent semiconductors, mostly silicon, by 0.11 eV on average (at worst 0.75 too low); 5 of H, Li and He in TiO₂, SnO₂ and In₂O₃ by 0.42 eV on average (at worst 1.15 too low); and 10 loosely measured ones, most in nitrides, by 0.43 eV on average (at worst 1.15 too low). HSE06 did about as well. None was of a halogen or in HfO₂, ZrO₂ or Al₂O₃, and a measured barrier can include trapping or be along a harder direction. The search can miss a lower form or path. A second one, with other random starts and twice the effort, moved 3 of 97 barriers by over 0.1 eV. VASP, on the same structures, came within 0.02 eV of 18 r²SCAN barriers of closed-shell defects in hosts with a gap, on average, and 0.11 at worst.", "migration_barrier_eV": {"r2SCAN": 3.11, "HSE06": 3.08}, "r2SCAN_barrier_is_for_travel": "in all three dimensions", "directions": {"about": "These are r²SCAN's as relaxed, and those by extent count from form A. Directions and planes are in the conventional cell, and stand for their equivalents, which together may span more dimensions than one path does. All but the lowest had a lighter search, and so are upper bounds.", "r2SCAN_barriers_by_extent_of_travel_eV": {"in all three dimensions": 3.11}, "if_it_never_rests_on_a_host_site": {"r2SCAN_barrier_eV": 3.06, "from_a_form_whose_r2SCAN_energy_is_eV": 0.05, "which_is": "Ru between the sites. Nearest to the guest are 6 O at 2.07 to 2.12 Å, 1 Li at 2.31 Å and 1 Ta at 2.48 Å."}}, "path": {"about": "Structures and energies here are r²SCAN's as relaxed, before the final single points, and energies count from form A. A letter stands for all of a form's copies by symmetry, and a hop may be taken either way. Up to five of the lowest forms are listed, with those on the path. Other atoms than those named may lie well off their sites.", "forms": {"A": {"r2SCAN_energy_eV": 0.0, "is": "Ru 0.4 Å from a site of Li, with a displaced Li atom 3.0 Å from it. Nearest to the guest are 6 O at 2.09 to 2.14 Å."}, "B": {"r2SCAN_energy_eV": 0.05, "is": "Ru between the sites. Nearest to the guest are 6 O at 2.07 to 2.12 Å, 1 Li at 2.31 Å and 1 Ta at 2.48 Å."}, "C": {"r2SCAN_energy_eV": 0.26, "is": "Ru 0.5 Å from a site of Li, with a displaced Li atom 2.2 Å from it. Nearest to the guest are 6 O at 2.07 to 2.13 Å and 1 Li at 2.25 Å."}, "D": {"r2SCAN_energy_eV": 1.47, "is": "Ru 0.3 Å from a site of Ta, with a displaced Ta atom 2.4 Å from it. Nearest to the guest are 6 O at 1.98 to 2.17 Å and 1 Ta at 2.35 Å."}, "E": {"r2SCAN_energy_eV": 1.53, "is": "Ru on a site of Ta, with a displaced Li atom 2.9 Å from it, and a host atom on another element's site. Nearest to the guest are 6 O at 2.04 to 2.11 Å."}, "F": {"r2SCAN_energy_eV": 1.75, "is": "Ru between the sites, with a displaced Li atom 3.4 Å from it. Nearest to the guest are 5 O at 2.00 to 2.18 Å."}, "G": {"r2SCAN_energy_eV": 1.87, "is": "Ru between the sites, with a displaced Li atom 4.0 Å from it. Nearest to the guest are 5 O at 1.99 to 2.18 Å."}, "H": {"r2SCAN_energy_eV": 2.27, "is": "Ru between the sites. Nearest to the guest are 6 O at 2.01 to 2.36 Å and 1 Li at 2.49 Å."}, "I": {"r2SCAN_energy_eV": 2.42, "is": "Ru between the sites. Nearest to the guest are 5 O at 1.98 to 2.19 Å and 1 Li at 2.42 Å."}, "J": {"r2SCAN_energy_eV": 2.76, "is": "Ru between the sites, with a displaced Li atom 2.3 Å from it. Nearest to the guest are 5 O at 1.99 to 2.18 Å and 1 Li at 2.34 Å."}}, "hops": [{"hop": 1, "between": ["A", "F"], "largest_moves": "Ru by 1.4 Å", "r2SCAN_energies_along_it_eV": [0.0, 0.78, 2.79, 2.14, 1.75]}, {"hop": 2, "between": ["F", "J"], "largest_moves": "Li by 2.9 Å", "r2SCAN_energies_along_it_eV": [1.75, 1.89, 2.21, 2.54, 2.63, 2.77, 2.92, 2.81, 2.76]}, {"hop": 3, "between": ["J", "H"], "largest_moves": "Ru by 1.1 Å and Li by 1.1 Å", "r2SCAN_energies_along_it_eV": [2.76, 3.11, 2.72, 2.42, 2.27], "is_the_highest": true}, {"hop": 4, "between": ["I", "H"], "largest_moves": "Ru by 1.4 Å and Li by 1.2 Å", "r2SCAN_energies_along_it_eV": [2.42, 2.51, 3.09, 2.7, 2.47, 2.27]}, {"hop": 5, "between": ["I", "G"], "largest_moves": "Li by 1.9 Å", "r2SCAN_energies_along_it_eV": [2.42, 2.42, 2.32, 2.04, 1.87]}, {"hop": 6, "between": ["G", "A"], "largest_moves": "Ru by 1.4 Å", "r2SCAN_energies_along_it_eV": [1.87, 2.03, 2.53, 2.81, 1.63, 0.31, 0.0]}], "a_sequence_of_hops_that_repeats": [1, 2, 3, 4, 5, 6], "at_the_highest_saddle": "Nearest to the guest are 4 O at 1.95 to 2.07 Å and 1 Li at 2.33 Å."}, "r2SCAN_as_relaxed_by_sites_in_the_supercell_eV": {"80": 3.13, "250": 3.11, "80, for the larger cell's form and saddle": 3.15}, "structures": {"about": "The cells are the host's r²SCAN ones. The atoms are those within 4.5 Å of the guest, in Å from it, as r²SCAN relaxed them. The saddle needn't lie beside the lowest form.", "space_group": "R3c (161)", "conventional_cell_ang": [[5.137, 0.0, 0.0], [-2.568, 4.449, 0.0], [0.0, 0.0, 13.802]], "supercell_ang": [[0.0, 0.0, -13.802], [0.0, 14.829, 4.601], [12.842, 7.414, -4.601]], "lowest_form": ["Ru 0.00 0.00 0.00", "O -0.85 -1.39 -1.31", "O 1.65 -0.10 -1.30", "O -0.82 1.43 -1.30", "O -1.88 0.02 1.02", "O 0.94 1.60 1.05", "O 0.97 -1.61 1.02", "Ta 0.03 -0.02 -2.70", "Ta 0.04 2.95 -0.28", "Ta -2.54 -1.51 -0.29", "Li -2.61 1.51 -0.32", "Ta 2.61 -1.51 -0.30", "O -1.57 2.73 1.03", "O -1.62 -2.75 1.05", "O 3.25 -0.07 1.05", "Li 2.64 1.50 -1.96", "Li 0.05 -3.04 -1.96", "Ta 0.02 -3.00 2.02", "Ta 2.65 1.46 2.02", "O -3.45 -0.10 -1.26", "Ta -2.56 1.51 2.21", "O -0.61 -1.54 3.34", "O 1.64 3.11 -1.28", "O 1.69 0.18 3.35", "O -0.96 1.33 3.38", "Li -2.55 1.43 -2.38", "O 1.95 -3.00 -1.27", "O 1.01 1.33 -3.60", "O -1.61 0.18 -3.64", "O 0.69 -1.53 -3.61", "Li -2.53 -1.53 2.72", "Li 0.05 2.96 2.72", "Li 2.62 -1.49 2.71", "Ta 0.06 -0.04 4.30"], "highest_saddle": ["Ru 0.00 0.00 0.00", "O 0.13 1.85 0.62", "O -0.54 -0.49 -1.86", "O -1.95 -0.39 0.56", "O 0.14 -2.03 0.37", "Li 1.78 -1.09 1.05", "O 1.66 1.08 -1.71", "Ta -1.58 1.34 1.59", "Ta -1.56 -1.97 -0.88", "O -0.44 -0.04 2.67", "Ta 1.13 2.76 -0.90", "Li -1.47 -1.74 2.19", "Li -1.48 1.20 -2.54", "O 2.06 -1.60 -1.88", "O 3.19 -0.28 0.42", "Ta 1.14 -0.31 -3.18", "O -0.52 2.89 -1.85", "O -2.50 2.54 0.47", "O 2.14 1.01 2.72", "Li 1.11 2.68 2.23", "O 1.74 -1.81 2.74", "O 2.71 2.55 0.43", "Ta 1.09 -3.45 1.49", "O -0.80 -3.36 -1.87", "Ta 1.14 -0.28 3.77", "O -3.14 -1.60 -1.83", "O -2.40 -3.13 0.45", "O -3.38 1.12 -1.81", "O -0.85 2.63 2.89", "O 2.68 -2.95 0.50", "Li -4.06 -0.27 -0.25", "Ta 3.72 1.27 1.42", "Ta 3.69 -1.78 -0.92", "O 0.12 1.02 -4.12", "Li 1.12 -3.27 -2.49", "O -3.09 1.07 2.79", "O 0.49 4.26 0.34", "O -0.47 -3.41 2.75", "Li -1.46 4.17 -0.23"]}, "warnings_in_any_run_including_those_set_aside": {"cutoff_below_recommended": "The cutoff of 420 eV is below the recommended 500 eV.", "changed_orbitals": "An atom's p, d or f electrons moved to other orbitals or atoms between two SCF runs.", "neb_electronic_states": "The barrier may be based on energies from two different electronic states.", "neb_end_point": "The first end point is at least 0.515 eV higher than another geometry on the same side of the energy maximum, so the barrier from this end point is underestimated.", "lost_moment": "An atom or the cell lost its initial magnetic moment."}, "run_times": ["a first look at one charge, with several r²SCAN relaxations side by side, in our DFT code (81 atoms): 395 s on 16 vCPUs (AMD EPYC).", "a stretch of the search, which is many r²SCAN relaxations and elastic bands, in our DFT code, 5 runs (81 to 251 atoms): 1,490 to 7,424 s each on 16 vCPUs (AMD EPYC).", "r²SCAN single point, in our DFT code, 3 runs (81 atoms): 16 to 17 s each on 16 vCPUs (AMD EPYC).", "r²SCAN single point, at the higher cutoff and on the finer mesh, in our DFT code, 7 runs (251 atoms): 54 to 73 s each on 16 vCPUs (AMD EPYC).", "relaxations in r²SCAN and then in HSE06, in our DFT code, 2 runs (81 atoms): 57 to 80 s each on 16 vCPUs (AMD EPYC).", "elastic bands in r²SCAN and then in HSE06, with their ends' relaxations, in our DFT code, 5 runs (81 atoms): 275 to 595 s each on 16 vCPUs (AMD EPYC).", "HSE06 single point, in our DFT code (81 atoms): 39 s on 16 vCPUs (AMD EPYC).", "r²SCAN single points that test a closed shell against spin-polarised states, in our DFT code (251 atoms): 431 s on 16 vCPUs (AMD EPYC).", "r²SCAN and HSE06 single points that test a closed shell against spin-polarised states, in our DFT code, 2 runs (81 atoms): 238 to 302 s each on 16 vCPUs (AMD EPYC)."]}